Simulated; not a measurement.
{"formula": "CeB4", "space_group": "P4/mbm", "property": "relaxed structure and ground state", "method": {"name": "B3LYP", "program": "dft", "in_general": "The crystal is relaxed with density functional theory in a plane-wave PAW code, using B3LYP, a hybrid functional that was fitted to molecules, with a fifth of exact exchange, with spin. DFT starts from a learned potential's guess (PET-MAD or PET-OMat) where that lies near the starting structure, and from the starting structure too where the guess goes far. A few collinear magnetic orders are tried wherever a moment survives, and the relaxation keeps the starting symmetry unless such an order lowers it. All this is at 0 K, for perfectly ordered crystals, without zero-point energy, spin–orbit coupling, a Hubbard U or long-range dispersion forces. Here r²SCAN relaxes each crystal first and searches its magnetic orders. B3LYP then relaxes it again on a coarser k-mesh, and its energy is corrected to the usual mesh by the change that r²SCAN shows between the two. In HSE06, where we tested it, that leaves an error of about 2 meV per atom in an insulator, and up to 20 in a metal. Where both functionals give a crystal no moments and a gap of over 0.15 eV, and r²SCAN shows that the coarser mesh displaces its structure, that is corrected in the same way.", "caveats": ["Elemental Ce has several states of the f electrons in B3LYP, and we haven't checked that the lowest is found. So a formation energy is less sure than usual."]}, "notes": ["Ce's 4f electrons are in the valence. Functionals often place such levels poorly, and we haven't tested B3LYP on them.", "B3LYP began from r²SCAN's result, and ran on a coarser k-mesh. Its energy is corrected to the usual mesh by the change that r²SCAN shows between the two, which in a metal leaves it uncertain by 5 to 20 meV per atom.", "Elemental Ce has several states of the f electrons in B3LYP, and we haven't checked that the lowest is found. So a formation energy is less sure than usual."], "structure": {"cell": {"a": 7.279, "c": 4.163}, "sites": [["Ce", "4g", 0.182, 0.682, 0], ["B", "4e", 0, 0, 0.2054], ["B", "4h", 0.4114, 0.9114, 0.5], ["B", "8j", 0.0388, 0.1729, 0.5]], "relaxed_in": "B3LYP", "starting_structure": "a measured one from the Crystallography Open Database", "before_relaxation": {"space_group": "P4/mbm", "cell": {"a": 7.203, "c": 4.101}, "sites": [["Ce", "4g", 0.1855, 0.6855, 0], ["B", "4e", 0, 0, 0.202], ["B", "4h", 0.412, 0.912, 0.5], ["B", "8j", 0.0388, 0.1745, 0.5]]}}, "values": {"volume_Å3_per_atom": 11.03, "density_g_per_cm3": 5.52, "formation_energy_eV_per_atom": -0.577, "band_gap_eV": 0.0, "magnetic_order": "ferromagnetic", "net_spin_moment_μB_per_formula_unit": 0.97, "largest_atomic_spin_moment_μB": 0.91}, "measured": ["Measured at an unlisted temperature: a = 7.203 Å and c = 4.101 Å (Zeitschrift für Naturforschung B 62, 896, 2007; COD 7209492). The relaxed volume is 3.7% larger. In the measured cell, the relaxed fractional coordinates put every atom within 0.04 Å of its measured place."], "notes_on_the_results": {"notes": ["Relaxed CeB₄: space group P4/mbm, 20 atoms in the primitive cell, 11.03 Å³ per atom, 5.52 g/cm³", "Neighbours: Ce has 18 B at 2.80 to 3.15 Å and 5 Ce (1 at 3.75 and 4 at 3.77 Å). B1 has 5 B (1 at 1.71 and 4 at 1.78 Å) and 4 Ce at 2.80 Å. B2 has 3 B (2 at 1.77 and 1 at 1.82 Å) and 6 Ce (4 at 2.95 and 2 at 3.15 Å). B3 has 5 B (1 at 1.77, 2 at 1.78 and 2 at 1.82 Å) and 4 Ce (2 at 2.83 and 2 at 2.91 Å).", "Formation energy: −0.577 eV per atom, from double hcp Ce (space group P6_3/mmc, ferromagnetic in the lowest state that our search found in B3LYP; B3LYP puts this form 18 meV per atom lower than fcc Ce) and α-rhombohedral B (space group R-3m).", "Magnetism: ferromagnetic, with a net moment of 0.97 μB per formula unit (μ₀M = 0.205 T). The moments within atomic spheres, whose radii are about 0.4 of each atom's shortest bond and so grow with it, are Ce 0.91 μB. This order is the lowest that a search in r²SCAN found from 12 collinear starts.", "r²SCAN had relaxed the crystal to 10.50 Å³ per atom.", "Band gap (B3LYP): none, so it is a metal."]}, "run_times": {"this_calculation": ["r²SCAN single point, 6 runs (20 atoms): from 14 s (160 k-points, light settings) to 71 s (160 k-points, spin-polarised, light settings) on 4 vCPUs (AMD EPYC), summing to 4.2 min.", "r²SCAN single point, 15 runs (spin-polarised): from 20 s (20 atoms, 192 k-points, light settings) to 95 s (40 atoms, 96 k-points, light settings) on 16 vCPUs, summing to 13 min.", "r²SCAN relaxation, 2 runs (20 atoms, 180 k-points, spin-polarised, 6 steps): 75 to 91 s each on 16 vCPUs (AMD EPYC).", "B3LYP relaxation (20 atoms, 54 k-points, spin-polarised, 6 steps): 21 min on 16 vCPUs (Intel Xeon).", "Together these used 10 vCPU-hours."]}}